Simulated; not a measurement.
{"formula": "Sr4Bi2S", "space_group": "Cmce", "property": "dielectric response", "method": {"name": "r²SCAN perturbation theory for the field, and r²SCAN+rVV10 finite displacements for the vibrations, at 0 K", "program": "dft", "known_error": "In our tests against measurements, in r²SCAN, electronic permittivities of main-group and closed-shell compounds were typically 4% too high (65 crystals)."}, "notes": ["In our tests on crystals that have gaps under 1.5 eV and no Pb or Bi, the electronic permittivity was up to 40% off.", "The indices and the reflectance, at normal incidence, hold well below the gap and above the vibrations, and the polarisability is by Clausius and Mossotti's relation. A single permittivity is a mean over directions, and the single index and the reflectance follow from the mean electronic permittivity. The principal indices are listed lowest first, and the birefringence is their spread.", "Tensors have x along a and y in the plane of a and b, and a Born tensor is that of the atom at its site's listed position, with a row for each direction of the field. An element's sites are numbered in the structure's order.", "The listed frequencies are harmonic, at Γ and transverse, with each degenerate set given once. Stability away from Γ wasn't calculated.", "The remaining notes are on the crystal's structure and ground state.", "The ground state's two gaps alone don't show whether spin–orbit coupling has inverted the bands.", "Without spin–orbit coupling, the gap in r²SCAN+rVV10 of a compound of Pb, Bi or Po can be far wider than the real one, as it is in PbTe and Bi₂Te₃.", "With spin–orbit coupling a gap in r²SCAN+rVV10 is usually too narrow, unless the bands are inverted, so it needn't be nearer the real one than the gap without."], "caution": "Some of these results are doubtful; see the notes after them.", "structure": {"cell": {"a": 7.555, "b": 16.947, "c": 8.195}, "sites": [["Sr", "8e", 0.25, 0.0196, 0.25], ["Sr", "8f", 0, 0.1776, 0.9238], ["Bi", "8f", 0, 0.1327, 0.5249], ["S", "4a", 0, 0, 0]], "relaxed_in": "r²SCAN+rVV10", "starting_structure": "a calculated one from the Alexandria database"}, "values": {"static_permittivity": null, "electronic_permittivity": 8.33, "ionic_permittivity": null, "refractive_index": 2.89, "principal_refractive_indices": [2.825, 2.9, 2.932], "birefringence": 0.107, "reflectance_below_the_gap": 0.236, "electronic_polarisability_Å3_per_formula_unit": 44.4, "static_permittivity_tensor": null, "electronic_permittivity_tensor": [[8.41, 0, 0], [0, 7.98, 0], [0, 0, 8.6]], "born_charges_e": [{"site": "Sr1", "mean": 2.33, "tensor": [[2.26, 0, -0.5], [0, 1.99, 0], [-0.42, 0, 2.75]]}, {"site": "Sr2", "mean": 2.2, "tensor": [[2.45, 0, 0], [0, 2.06, 0.29], [0, 0.36, 2.08]]}, {"site": "Bi", "mean": -3.02, "tensor": [[-3.14, 0, 0], [0, -2.73, -0.15], [0, 0.08, -3.21]]}, {"site": "S", "mean": -3.01, "tensor": [[-3.15, 0, 0], [0, -2.64, 0.39], [0, -0.07, -3.25]]}], "infrared_active_frequencies_cm-1": [22, 52, 69, 75, 80, 83, 90, 95, 104, 115, 125, 134, 165, 166, 294, 300, 309], "permittivity_that_each_adds": null, "other_optical_frequencies_cm-1": [25, 31, 38, 50, 51, 53, 56, 56, 62, 64, 68, 69, 77, 83, 98, 100, 125, 129, 130, 162, 211, 277], "highest_polar_longitudinal_frequency_cm-1": 322}, "ground_state": {"method": "r²SCAN+rVV10", "program": "dft", "energy_above_hull_meV_per_atom": 58, "magnetic_order": "none"}, "notes_on_the_results": {"notes": ["The least direct gap is only 0.98 eV in r²SCAN+rVV10, whose gaps are usually too narrow, and spin–orbit coupling is left out, so the electronic permittivity and the figures that follow from it may be far off.", "The static permittivity is too unsure to count as a result. It rests on a polar vibration so soft, at 22 cm⁻¹, that a small error in the forces would change it by more than a fifth. As calculated, the static permittivity would be 79.6 along a, 13.8 along b and 16.1 along c, with a mean of 36.5. The polar vibrations' mean frequency, weighted by what each adds and taken over inverse squares, is only roughly 24 cm⁻¹.", "The lowest optical vibration's kinetic energy is 78% Sr and 22% Bi, and the highest one's 75% S and 25% Sr.", "Spin–orbit coupling may invert the bands, and these values, which leave it out, could then be far off.", "The structure's symmetry forbids piezoelectricity."]}, "run_times": {"this_property": ["r²SCAN+rVV10 finite-difference Γ-point phonons with their ground state, 2 runs (14 atoms): 4.2 min (48 k-points) and 5.1 min (162 k-points) on 16 vCPUs (Intel Xeon).", "r²SCAN DFPT permittivity and Born charges with their ground state (14 atoms, 48 k-points, 6×6×6 k-mesh for the density and further k-points of its own for the field's response): 2.5 min on 16 vCPUs (Intel Xeon).", "Together these used 3.1 vCPU-hours."]}}